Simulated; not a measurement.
{"formula": "BiRhS", "space_group": "P2_13", "property": "point defect", "of": {"defect": "Bi vacancy"}, "method": {"name": "r²SCAN supercell at one k-point, searched from several starting structures in PBEsol, corrected for its size, and set against HSE06's band edges", "program": "VASP 6.6.1, with our DFT code for the band edges and the permittivity, our DFT code for the search for higher spins, and pydefect 0.10.1 for the correction", "known_error": "This sort of defect wasn't checked systematically, but donors' levels deeper than 0.1 eV were 0.4 eV from measured ones on average, and anion vacancies' 0.6 eV; formation energies were 0.5 eV off for Schottky and Frenkel pairs, nearly all in halides, and a like calculation of neutral oxygen vacancies was 0.8 eV off."}, "notes": ["The remaining notes are on the crystal's structure and ground state.", "Without spin–orbit coupling, the gap in r²SCAN of a compound of Pb, Bi or Po can be far wider than the real one, as it is in PbTe and Bi₂Te₃.", "With spin–orbit coupling a gap in r²SCAN is usually too narrow, so it needn't be nearer the real one than the gap without."], "caution": "Some of these results are doubtful; see the notes after them.", "structure": {"cell": {"a": 6.183}, "sites": [["Bi", "4a", 0.3723, 0.3723, 0.3723], ["Rh", "4a", 0.0205, 0.0205, 0.0205], ["S", "4a", 0.6185, 0.6185, 0.6185]], "relaxed_in": "r²SCAN", "starting_structure": "a calculated one from the Materials Project"}, "values": {"host_band_gap_eV": 0.94, "stable_charges": [2, 1, 0, -1], "further_charges_may_be_stable": true, "transition_levels": [{"charges": "+2/+1", "above_valence_band_eV": 0.23, "below_conduction_band_eV": 0.71}, {"charges": "+1/0", "above_valence_band_eV": 0.59, "below_conduction_band_eV": 0.34}, {"charges": "0/-1", "above_valence_band_eV": 0.69, "below_conduction_band_eV": 0.25}], "formation_energy_with_fermi_level_at_valence_band_top_eV": {"+2": 2.09, "+1": 2.32, "0": 2.91, "-1": 3.6}, "formation_energy_with_fermi_level_in_mid_gap_eV": 2.79, "growth_for_these_energies": {"favours_the_defect": "most", "chemical_potentials_from_elements_at_0_K_eV": {"Bi": -0.34}, "in_equilibrium_with": ["solid Rh₁₇S₁₅ from the Materials Project", "solid Rh₃S₄ from the Materials Project"]}, "opposite_growth": {"chemical_potentials_from_elements_at_0_K_eV": {"Bi": 0.0}, "in_equilibrium_with": ["elemental Bi"], "adds_to_formation_energy_eV": 0.34}, "unpaired_electrons": {"+2": 1, "+1": 0, "0": 1, "-1": null}}, "ground_state": {"method": "r²SCAN", "program": "our DFT code", "energy_above_hull_meV_per_atom": 0, "magnetic_order": "none"}, "notes_on_the_results": {"notes": ["Charges from +3 to −3 were calculated, in a supercell of 48 atoms whose images lie 10.7 Å apart. There, at one mean-value k-point, away from Γ, VASP relaxed 24 defect structures with PBEsol, and then, with r²SCAN, the best at each charge that the defect held. A relaxation stops, often at its first step in the second functional, once it is predicted to gain under 4 meV more in the first or 8 meV in the second, and that gain is counted. One that runs out of steps may have up to 50 meV left. The size correction (after Kumagai and Oba) uses a static permittivity of 32.", "Aligned by the mean electrostatic potential, HSE06's valence-band top lies 0.30 eV below r²SCAN's, and its conduction-band bottom 0.05 eV above r²SCAN's, whose gap is 0.60 eV with the supercell's settings. These values leave out spin–orbit coupling, which narrows the ground state's gap by 0.14 eV. Unless it is said below, a deep level stays put while those edges move, so its depth changes by that edge's shift.", "At a charge of 0 and −1 the electron has a wide orbital made of the band's own states, so that electron's energy is counted from the conduction-band bottom, and moves with it from r²SCAN to HSE06.", "At a charge of +1, its nearest S (at first 2.64 Å away) moves about 0.15 Å inwards, and its 3 nearest Rh (at first 2.68 Å away) move about 0.15 Å outwards. At a charge of 0, with one unpaired electron and 50% of the atoms' spin on one Rh, its nearest S (at first 2.64 Å away) moves about 0.15 Å inwards, and its 3 nearest Rh (at first 2.68 Å away) move about 0.1 Å outwards. At a charge of +2, with one unpaired electron and 74% of the atoms' spin on one S and three Rh, its nearest S (at first 2.64 Å away) moves about 0.05 Å outwards, and its 3 nearest Rh (at first 2.68 Å away) move about 0.15 Å outwards. At a charge of −1, with two unpaired electrons and 62% of the atoms' spin on two Rh, its nearest S (at first 2.64 Å away) moves about 0.1 Å inwards, and its 3 nearest Rh (at first 2.68 Å away) move about 0.15 Å outwards.", "Where a closed shell's last filled and first empty orbitals lay close in energy and were at least partly localised, our DFT code relaxed it in r²SCAN both without spin and as a triplet. For the charge of −1, where they lay 0.17 eV apart, the triplet was then relaxed in VASP too, and there it lies 0.14 eV lower than the closed shell once the spread carriers have moved with the band edges (0.09 eV lower before), and so takes its place. So the spin at −1 is unsure in r²SCAN. No state with opposed spins and no net moment was sought.", "The following capture's numbers are only for information, and aren't settled, since a carrier has a wide orbital, which so small a cell confines. At a charge of 0 the defect can capture a hole from the valence-band top, which frees 0.59 eV. The atoms then move, by 1.5 amu^½ Å in mass-weighted distance, and give 0.08 eV to phonons, so the emission peaks at 0.52 eV. They relax too little within the cell for the phonons' energy to be told from noise, but by a classical estimate the band is 0.15 eV wide at half its height at 300 K. As it came, that energy is 23 meV, for a Huang–Rhys factor of 3.3, which is only for information. The two states' parabolas cross 0.89 eV up, which is the classical barrier to capture without light. Any error in HSE06's gap passes into these energies.", "This method has missed carriers that trap themselves on low-spin Co in its oxides, so it may miss one on Rh here, and a level near a band edge may in truth be deeper. That near the valence-band top, and at so high a charge, (+2/+1) may not lie in the gap at all, given the error of the correction for the cell's size.", "This method gives each carrier all of its band edge's move from r²SCAN to HSE06, or none of it, though a carrier may really take a part. Carriers in a wide orbital are given all of it, which raises the calculated state by 0.6 eV at a charge of +3 and 0.1 eV at −3, and may be too much. So the energy at a charge of +3 turns on that, and isn't settled.", "These further numbers aren't settled. A state at a charge of −2 isn't counted, since a carrier is too loosely held for this method to be trusted on its energy. If it is counted, then by r²SCAN's own states, at +3, +2, +1, 0, −1, −2 and −3, (−1/−2) lies 0.09 eV below the conduction-band bottom. A carrier in a wide orbital is counted from its band edge there, and moves with it from r²SCAN to HSE06. The energy of so spread an electron depends on the cell. At its one k-point, the perfect crystal's lowest empty level lies 0.04 eV above the conduction-band bottom.", "These numbers aren't settled, and are only for information. With the Fermi level at the valence-band top, the formation energy came out at 2.56 eV at a charge of +3.", "With the Fermi level at the valence-band top, the formation energy is 5.58 eV at a charge of −3. By these runs that charge is never stable, and in a larger cell the defect may not keep it.", "The level (+2/+1) lies inside r²SCAN's own valence band, and would leave the gap if it moved with that edge to HSE06's. The charge 0 is stable by only 0.05 eV, which is within this method's error, so it may not be stable at all. Each charge's spin was chosen in PBEsol, unless a triplet was run as above, and at a k-point that splits degenerate levels, so a higher one may be the true one."]}, "run_times": {"this_property": ["Our DFT code, HSE06 single point with band energies (12 atoms, 54 k-points, bands at 4 k-points): 71 s on 16 vCPUs (AMD EPYC).", "Our DFT code, HSE06 single point (12 atoms, 54 k-points): 29 s on 16 vCPUs (AMD EPYC).", "Our DFT code, r²SCAN single point with band energies (12 atoms, 5×5×5 k-mesh, bands at 4 k-points): 12 s on 4 vCPUs (AMD EPYC).", "Our DFT code, r²SCAN DFPT Γ-point phonons, permittivity and Born charges with their ground state (12 atoms, 5×5×5 k-mesh, further k-points of its own for the field's response): 50 s on 16 vCPUs (AMD EPYC).", "pydefect, finite-size charge corrections, 31 runs: 1 to 3 s each on 4 vCPUs, summing to 62 s.", "Our DFT code, r²SCAN relaxation of a supercell's atoms, to compare its spins, 2 runs (47 atoms, 1 k-point): 2.0 min (3 steps) and 6.3 min (spin-polarised, 5 steps) on 4 vCPUs (Intel Xeon).", "Its runs, timed or not, include those on the perfect crystal, and any on an element, but not those behind its hull of competing phases."]}}